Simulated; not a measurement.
{"step": "Ta(NH3)* → Ta* + NH3*", "face": "ε-TaN(10-11)", "about": "Part of a network of reactions for the thermal atomic layer deposition of TaN on itself. The slab was cut from the crystal at rev-vdW-DF2's lattice (a = 5.210, c = 2.913 Å), and is 9.2 Å thick, with its lowest 58% of atoms held and N outermost. In rev-vdW-DF2 it had the lowest surface energy of 12 endings with the film's own formula, of 4 low-index faces that aren't polar, each in its smallest cell. In rev-vdW-DF2's tests of this slab with Cl, CO and an adatom, a finer k-mesh than the energies' moved an energy of adsorption by up to 0.02 eV (0.7%), a wider cell (where the site was the same) by 0.006 eV (0.3%), and more held layers by 0.03 eV (1.1%), where the percentages are of those energies' mean size. Vibrations are taken on a rigid slab, so by the reduced mass the stretch of a bond to one of its N, other than H's, can be a quarter or more too low. The film is taken to be this form of the crystal, though it may grow in another, or be amorphous.", "method": "Plane-wave PAW DFT in our DFT code. rev-vdW-DF2 made the structures and vibrations, from starts that learned potentials proposed, and r²SCAN+rVV10, optB88-vdW and RPBE are single points on those structures. optB88-vdW is close kin to rev-vdW-DF2, so their agreement shows little, and RPBE has no dispersion, so it binds large fragments too weakly. A star marks what is adsorbed. Each fragment is alone in its cell on a clean face, where a film that grows is crowded and rough. Energies are electronic, with no zero-point energy unless they say so. The slab is Ta48N48, with its lowest 56 atoms held, in a cell of 1.12 nm² by 25 Å, with a dipole correction. Its k-mesh is 2×2 shifted for structures and 3×3 shifted for energies, which are extrapolated from a Gaussian smearing of 0.2 eV. Each energy had a search for lower electronic states. rev-vdW-DF2's also tested for a magnet, and the other methods have spin only where it found one. Wavenumbers are with the slab held still, so by the reduced mass the stretch of a bond to one of its atoms is too low, by up to about half where that atom is much the lighter. Reactants and products are each at their lowest found, and apart, from runs that aren't among those timed here. Atoms count as bonded within 1.22 times the sum of their covalent radii plus 0.1 Å, and hollows of different stacking aren't told apart.", "search": "The learned potential PET-MAD began 18 scans and 40 guesses with the bonds half made, and refined the lowest, which it also tried at 24 other places. Another learned potential climbed from 32 copies of the lowest tops. DFT tried 3 of the lowest paths, and a lower one may exist. Moves between sites and conformers are taken to be faster than the step. One calculator jumped between all these structures, which is the likely cause of any warning on its trajectory's energy.", "known_errors": ["Against 15 barriers of small molecules on Ru, Rh, Ir and NiAl, derived from measurements (three are those of functionals that match molecular beams, one of them RPBE), the mean absolute error was 0.41 eV (46% of the mean size) in rev-vdW-DF2, 0.50 (55%) in r²SCAN+rVV10, 0.35 (39%) in optB88-vdW and 0.16 (18%) in RPBE. On average rev-vdW-DF2 put the 7 from the gas 0.56 eV (77%) too low, the 5 splittings on the surface 0.29 eV (31%) too low and the 3 recombinations 0.28 eV (22%) too high. In rev-vdW-DF2, 29 differences between them of over 0.2 eV (0.87 on average) were 58% off, and 86% had the right sign. So rev-vdW-DF2 missed our pass mark (0.2 eV and 25%, with differences under 50% off and 85% right in sign). RPBE met it. Trends between faces are barely tested. No measured case had a halogen, a precursor or a large ligand, or was on Mo or a silicide.", "In all 26 whole reactions that were checked against tabulated enthalpies (of metal halides, carbonyls and RuO₄), all four methods put the way from the gaseous precursor to the film too far uphill, by a mean 1.6 to 1.9 eV a molecule (47% to 57% of the mean size). Their spread doesn't show this error, and how it's shared among the steps is unknown.", "A random 162 steps were searched again on PET-MAD alone, about three times as hard and from another seed. In rev-vdW-DF2 its top was over 0.1 eV lower (about 14% of a typical barrier) in 24, and that much higher in 11. Only 10 of the lower ones were converged saddles that lead to the products, and those were at most 0.5 eV lower.", "As a test of the program alone, VASP made r²SCAN+rVV10 single points on the same structures for 1099 steps of smaller fragments without spin. Its barriers differed from our DFT code's by a mean 0.004 eV (0.6% of their mean size), and by at most 0.03."], "outcome": "The top is a saddle that was converged on DFT's forces, with a negative curvature along its mode. DFT relaxations from its two sides gave the structures before and after it. Those could stop at 0.05 eV/Å, so either may be a shelf and no true minimum.", "top_above_the_reactants_eV": {"rev-vdW-DF2": 1.08, "r²SCAN+rVV10": 1.2, "optB88-vdW": 1.07, "RPBE": 1.24, "range": "0.17 eV, 15% of their mean size (0.13 eV without RPBE)"}, "reaction_energy_eV": {"rev-vdW-DF2": -0.02, "r²SCAN+rVV10": -0.01, "optB88-vdW": -0.04, "RPBE": 0.1, "range": "0.14 eV, of values near zero (0.03 eV without RPBE)", "signs": "differ, but only by RPBE's"}, "rates": {"about": "By transition-state theory, at kT/h over the highest in free energy of the top and the two sides, with no tunnelling, diffusion or count of equivalent paths. Where two fragments meet, a constant is per site, and is to be multiplied by both coverages. The adsorbate's atoms vibrate harmonically on a rigid slab, with imaginary modes and those under 50 cm⁻¹ raised to that, which understates the entropy of what is loosely bound.", "°C": [200, 300, 400], "forward": {"rev-vdW-DF2_zero_point_change_to_the_top_eV": -0.01, "rev-vdW-DF2_prefactor_over_the_top_at_300_°C_per_s": "7.7e+11", "log10_rate_constant_per_s": {"rev-vdW-DF2": [0.5, 2.5, 3.9], "r²SCAN+rVV10": [-0.8, 1.4, 3.0], "optB88-vdW": [0.7, 2.6, 4.0], "RPBE": [-1.1, 1.1, 2.7], "range": [1.8, 1.5, 1.3], "range_without_RPBE": [1.5, 1.2, 1.0]}}, "backward": {"rev-vdW-DF2_zero_point_change_to_the_top_eV": -0.04, "rev-vdW-DF2_prefactor_over_the_top_at_300_°C_per_s": "1.9e+12", "log10_rate_constant_per_s": {"rev-vdW-DF2": [1.0, 3.0, 4.4], "r²SCAN+rVV10": [-0.2, 2.0, 3.5], "optB88-vdW": [0.9, 2.9, 4.3], "RPBE": [0.6, 2.7, 4.1], "range": [1.2, 1.0, 0.9], "range_without_RPBE": [1.2, 1.0, 0.9]}}}, "in_rev-vdW-DF2": {"apart": {"Ta(NH3)*": "Ta to 2 N and 4 Ta", "Ta*": "Ta to 2 N and 4 Ta", "NH3*": "N to 1 Ta"}, "along_the_path": {"before": {"eV_against_the_top_on_the_structures_mesh": -1.09, "parting_Ta1–N2_Å": 2.26, "bonded": "Ta to 2 N and 4 Ta"}, "top": {"eV_against_the_top_on_the_structures_mesh": 0.0, "parting_Ta1–N2_Å": 3.35, "bonded": "Ta to 2 N and 4 Ta; N to 1 Ta"}, "after": {"eV_against_the_top_on_the_structures_mesh": -1.04, "parting_Ta1–N2_Å": 5.43, "bonded": "Ta to 2 N and 4 Ta; N to 1 Ta"}}, "at_the_top": {"bonds_to_the_slab_Å": {"Ta1–N(s)": [1.98, 2.02], "Ta1–Ta(s)": [2.79, 2.8, 3.02, 3.3], "N2–Ta(s)": [2.39]}, "own_bonds_Å": {"N2–H3": 1.04, "N2–H4": 1.03, "N2–H5": 1.03}, "bader_charge_e": 0.74, "bader_charges_e": {"Ta1": 0.76, "N2": -1.1, "H3": 0.33, "H4": 0.38, "H5": 0.37}, "work_function_eV": {"clean": 4.28, "with_it": 3.47}, "d_band_centre_of_the_bonded_atoms_when_clean_eV": 0.95, "largest_move_of_a_slab_atom_Å": 0.21, "wavenumbers_cm-1": "105i 85 136 149 181 185 276 465 594 1150 1540 1564 3158 3305 3407", "structure_Å": "Ta1 0.00 0.00 0.92; N2 0.76 3.20 1.57; H3 0.10 2.66 2.16; H4 1.71 2.97 1.85; H5 0.55 4.18 1.78; Ta(s) -1.72 0.25 -1.27; Ta(s) 0.27 -2.42 -0.86; Ta(s) 0.28 2.84 -0.74; N(s) 0.34 0.79 -0.91; Ta(s) 2.42 0.13 -0.49; N(s) -1.24 -1.36 0.20"}}, "run_times": ["a search for a fragment's poses with the learned potential PET-MAD (101 atoms): 337 s on 16 vCPUs (Intel Xeon).", "a search for a step's saddles with the learned potential PET-MAD (101 atoms): 1,641 s on 16 vCPUs (AMD EPYC).", "rev-vdW-DF2 search for a saddle and its ends in our DFT code, with the learned potential PET-MAD choosing the steps, 2 runs (101 atoms): 2,028 to 2,663 s each on 16 vCPUs (Intel Xeon).", "rev-vdW-DF2 relaxation of a slab in our DFT code (96 atoms): 72 s on 16 vCPUs (AMD EPYC).", "rev-vdW-DF2 single point on a slab in our DFT code, with a search for lower electronic states, 3 runs (96 to 101 atoms): 51 to 1,028 s each on 16 vCPUs (AMD EPYC, Intel Xeon).", "r²SCAN+rVV10 single point on a slab in our DFT code, with a search for lower electronic states, 2 runs (96 to 101 atoms): 373 to 514 s each on 16 vCPUs (Intel Xeon).", "optB88-vdW single point on a slab in our DFT code, with a search for lower electronic states, 2 runs (96 to 101 atoms): 78 to 136 s each on 16 vCPUs (AMD EPYC, Intel Xeon).", "RPBE single point on a slab in our DFT code, with a search for lower electronic states, 2 runs (96 to 101 atoms): 93 to 153 s each on 16 vCPUs (Intel Xeon).", "searches for saddles and their ends with a learned potential, and not DFT (101 atoms): 48 s on one shared H100.", "rev-vdW-DF2 force constants of an adsorbate by finite differences in our DFT code (101 atoms): 807 s on 16 vCPUs (AMD EPYC)."]}